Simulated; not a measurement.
{"formula": "NiAu2Zn5", "space_group": "I4/mmm", "property": "plasma frequency and Fermi velocity", "method": {"name": "r²SCAN", "program": "The DFT code and BoltzTraP2 26.3.1", "known_error": "In our tests on 28 metals, its plasma frequencies missed the measured ones by 13% in the median and were mostly too high, most of all in the magnets Fe and FeSn, at 1.7 and 2.6 times the measured."}, "notes": ["BoltzTraP2 interpolated the bands from 525 irreducible k-points. The sums over the Fermi surface are at 300 K, without spin–orbit coupling. The plasma frequency is Drude's, unscreened. All electrons are taken to have one mean free path λ, which isn't calculated. Correlations that make electrons heavier are left out."], "structure": {"cell": {"a": 4.195, "c": 12.856}, "sites": [["Ni", "2a", 0, 0, 0], ["Au", "4e", 0, 0, 0.2419], ["Zn", "2b", 0, 0, 0.5], ["Zn", "8g", 0, 0.5, 0.1131]], "relaxed_in": "r²SCAN", "starting_structure": "a calculated one from the Alexandria database"}, "values": {"plasma_frequency_eV": 7.19, "rms_fermi_velocity_1e5_m_per_s": 10.7, "resistivity_times_mean_free_path_1e-16_ohm_m2": 10.5, "lowest_plasma_frequency_eV": 5.8, "highest_plasma_frequency_eV": 7.79, "resistivity_times_mean_free_path_along_best_axis_1e-16_ohm_m2": 9.0, "resistivity_times_mean_free_path_along_worst_axis_1e-16_ohm_m2": 16.1}, "ground_state": {"method": "r²SCAN", "program": "dft", "energy_above_hull_meV_per_atom": 57, "magnetic_order": "none"}, "notes_on_the_results": {"notes": ["The plasma frequency is 7.79 eV in the ab plane and 5.80 along c, with a root mean square of 7.19. On their own k-mesh, these sums have 0.24 states per eV and atom at the Fermi level.", "The resistivity times λ is 9.00 × 10⁻¹⁶ Ω m² in the ab plane and 16.1 along c, with a harmonic mean of 10.5."]}, "run_times": {"this_property": ["r²SCAN single point with band energies, 2 runs (8 atoms, 400 k-points): 14 s (bands at 87 k-points) and 20 s (bands at 180 k-points) on 4 vCPUs (AMD EPYC).", "r²SCAN single point with band energies, 3 runs (8 atoms, 400 k-points): from 11 s to 11 s (both of those: bands at 320 k-points) on 16 vCPUs (AMD EPYC), summing to 33 s.", "BoltzTraP2, band interpolation and Boltzmann transport, 3 runs (8 atoms, 5 bands): from 8 s (87 irreducible k-points) to 12 s (525 irreducible k-points) on 4 vCPUs (AMD EPYC), summing to 28 s.", "Together these used 13 vCPU-minutes."]}}